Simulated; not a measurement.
{"formula": "Pd14AlSn", "space_group": "P4/mmm", "property": "electric field gradients and quadrupole couplings", "method": {"name": "r²SCAN", "program": "our DFT code", "known_error": "In our tests on 74 crystals, 83 quadrupole couplings of various elements lay typically 10% from the measured ones, and within 25% four times in five, though small ones can be far off."}, "notes": ["The gradients are for atoms at rest. Vzz is the tensor's principal value of largest size. A coupling is the size of eQVzz/h, for the isotope's tabulated quadrupole moment Q (Stone, IAEA, INDC(NDS)-0833, 2021). A site's number counts its element's sites in the structure's order.", "Spin–orbit coupling is left out, which can move the gradients at and beside Sn. In our tests it moved some heavy elements' by next to nothing, and Bi's in Bi₂Se₃ by over half."], "caution": "Some of these results are doubtful; see the notes after them.", "values": {"sites": {"Pd1": {"Vzz_1e21_V_per_m2": -2.52, "asymmetry": 0.0, "isotope": "105Pd", "quadrupole_coupling_size_MHz": 40.3, "highest_NQR_line_MHz": 12.1}, "Pd2": {"Vzz_1e21_V_per_m2": -3.03, "asymmetry": 0.0, "isotope": "105Pd", "quadrupole_coupling_size_MHz": 48.4, "highest_NQR_line_MHz": 14.5}, "Pd3": {"Vzz_1e21_V_per_m2": -3.68, "asymmetry": 0.51, "isotope": "105Pd", "quadrupole_coupling_size_MHz": 58.8, "highest_NQR_line_MHz": 16.8}, "Pd4": {"Vzz_1e21_V_per_m2": -0.31, "asymmetry": 0.65, "isotope": "105Pd", "quadrupole_coupling_size_MHz": 4.93, "highest_NQR_line_MHz": 1.38}, "Pd5": {"Vzz_1e21_V_per_m2": 2.92, "asymmetry": 0.66, "isotope": "105Pd", "quadrupole_coupling_size_MHz": 46.5, "highest_NQR_line_MHz": 13.0}, "Al": {"Vzz_1e21_V_per_m2": -0.64, "asymmetry": 0.0, "Vzz_axis": "along c", "isotope": "27Al", "quadrupole_coupling_size_MHz": 2.27, "highest_NQR_line_MHz": 0.68}, "Sn": {"Vzz_1e21_V_per_m2": -2.69, "asymmetry": 0.0}}}, "structure": {"cell": {"a": 5.618, "c": 7.645}, "sites": [["Pd", "1a", 0, 0, 0], ["Pd", "1c", 0.5, 0.5, 0], ["Pd", "2e", 0, 0.5, 0.5], ["Pd", "2f", 0, 0.5, 0], ["Pd", "8r", 0.2466, 0.2466, 0.2543], ["Al", "1b", 0, 0, 0.5], ["Sn", "1d", 0.5, 0.5, 0.5]], "relaxed_in": "r²SCAN", "starting_structure": "a calculated one from the Alexandria database"}, "ground_state": {"method": "r²SCAN", "program": "our DFT code", "energy_above_hull_meV_per_atom": 20, "magnetic_order": "none"}, "notes_on_the_results": {"notes": ["By Löwdin's projections, Al's p orbital along the axis of Vzz holds 0.72 electrons, and the two across it 0.67 each on average. These counts move charge from anions to cations, so they compare only between sites with like neighbours, and to about 0.03 electron. In our tests an imbalance of under 0.2 electron followed the gradient poorly.", "The gradient at Pd1, Pd2, Pd3, Pd4 and Pd5 is what is left of large parts that cancel. In our repeats of gradients over 0.3 × 10²¹ V/m² that passed our other checks, our DFT code's and VASP's sizes differed by over a quarter at 3 of 36 sites of Pd and 12 of 55 of Pt.", "At Pd1, Pd2, Pd3, Pd4, Pd5 and Sn, a coarser mesh of k-points may change the gradient by up to a quarter, or by 0.04 × 10²¹ V/m² where it is small."]}, "run_times": {"this_property": ["Our DFT code, r²SCAN single point with electric field gradients (16 atoms, 768 k-points): 19 s on 16 vCPUs (AMD EPYC).", "Our DFT code, r²SCAN single point with electric field gradients (16 atoms, 392 k-points): 62 s on 4 vCPUs (Intel Xeon).", "Our DFT code, r²SCAN single point (16 atoms, 864 k-points): 41 s on 16 vCPUs (Intel Xeon).", "Together these used 20 vCPU-minutes."]}}